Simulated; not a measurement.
{"formula": "La2Ir4SnSi3", "space_group": "P-4m2", "property": "optical response and colour of a metal", "method": {"name": "r²SCAN", "program": "dft", "known_error": "In our tests on 21 metals, its reflectance near 633 nm missed the measured one by 4 percentage points in the median, but by 19 to 28 in copper, TiN and AuAl₂, and in an earlier test by 38 in VN."}, "notes": ["The spectrum is that of independent particles, without local fields or spin–orbit coupling. The free electrons' damping isn't calculated, but taken as 0.1 eV. The transitions between bands are smeared by 0.1 eV, and their lifetimes, which would smooth peaks and dips, are left out.", "A reflectance is a flat surface's at normal incidence, and the colour is that of its mirror reflection in daylight. They and ε are means over polarisations. The film is free-standing and has that mean ε, and the sunlight is AM1.5G. The sphere is far smaller than the wavelength, and a value for a range is a mean over photon energy. The dip is the lowest clear local minimum from 390 to 750 nm, and its place is only rough.", "r²SCAN misplaces the f levels of La, so the transitions from or to them are unreliable.", "The lowest plasmon is taken as the first energy at which ε₁ rises through zero with an ε₂ under 2, or under 5 if that zero is sharp. The strongest peak of energy loss can lie far higher. Over 8 eV ε₁ often grazes zero, so the plasmon can be many eV wide, and another zero could have counted. Its energy hasn't been tested against measurement."], "values": {"unscreened_plasma_energy_of_free_electrons_eV": 3.77, "least_unscreened_plasma_energy_over_polarisations_eV": 2.27, "polarisation_of_plasmon_and_onset": "across c", "lowest_plasmon_eV": 16.3, "interband_onset_eV": null, "reflectance_percent": {"450 nm": 43, "550 nm": 48, "633 nm": 49, "650 nm": 51}, "permittivity_at_633_nm": {"ε1": 0.78, "ε2": 15}, "dip_in_reflectance": {"wavelength_nm": 420, "reflectance_percent": 39}, "interband_ε2": {"0.5 eV": 28, "0.75 eV": 23, "1 eV": 41, "1.25 eV": 29, "1.5 eV": 24, "2 eV": 15, "3 eV": 11, "5 eV": 9.4}, "colour_CIELAB": {"L*": 75, "a*": -1, "b*": 4, "C*": 5}, "sunlight_absorbed_by_an_opaque_piece_percent": 46, "daylight_through_a_10_nm_film_percent": 29, "width_of_hyperbolic_range_eV": 0.1, "absorption_of_a_small_sphere_in_water_um2_per_um3": {"400 to 700 nm": 17, "700 to 1350 nm": 5.4}, "mean_interband_ε2_from_800_to_2500_nm": 29}, "structure": {"cell": {"a": 4.25, "c": 10.271}, "sites": [["La", "2g", 0, 0.5, 0.2472], ["Ir", "1a", 0, 0, 0], ["Ir", "1b", 0.5, 0.5, 0], ["Ir", "2g", 0, 0.5, 0.6448], ["Sn", "1c", 0.5, 0.5, 0.5], ["Si", "1d", 0, 0, 0.5], ["Si", "2g", 0, 0.5, 0.8778]], "relaxed_in": "r²SCAN", "starting_structure": "a calculated one from the Alexandria database"}, "ground_state": {"method": "r²SCAN", "program": "dft", "energy_above_hull_meV_per_atom": 58, "magnetic_order": "none"}, "notes_on_the_results": {"notes": ["The free electrons' plasma energy is 3.77 eV (4.3 across c and 2.3 along c). The plasmon is given for light polarised across c, where the crystal conducts best. That polarisation's ε₁ first rises through zero at 1.01 eV, but with an ε₂ of 17 that is too damped to count as a plasmon. The lowest zero that is sharp, or has little loss, is the plasmon at 16.30 eV.", "Up to 8 eV, the mean ε₂ of the transitions between bands has a local peak of 40 at 1.0 eV. For light polarised across c, the ε₂ of the transitions between bands is already over 1 at 0.3 eV, the lowest energy that is looked at, so no onset is given. A clear window, in which it stays under 1 just above the plasmon, is looked for only where the plasmon lies under 5 eV.", "At 633 nm, by axis, ε is 3.3 + 16i across c and −4.2 + 14i along c. Depending on the polarisation, it reflects 47% across c and 55% along c, a contrast of 8 points.", "The absorption of a small sphere of it in water has no strong, clear peak between 0.5 and 5 eV, but rises to 41 μm² per μm³ by 5 eV. The sphere's plasmon needs ε₁ near −3.5 and a small ε₂.", "From 0.55 eV to 0.65 eV the crystal is hyperbolic: ε₁ is negative for one polarisation and positive for another, and in both larger in size than ε₂. The loss matters least at 0.58 eV, where ε is −38 + 32i across c and 34 + 26i along c. Its lower end is set by the positive ε₁, and just beyond it ε is 30 + 30i along c. Its upper end is set by the negative ε₁, and just beyond it ε is −26 + 27i across c."]}, "run_times": {"this_property": ["r²SCAN single point with independent-particle optics (10 atoms, 294 k-points, 147-point k-mesh for the optics, 160 bands, k·p interpolation between the k-points): 88 s on 4 vCPUs (AMD EPYC)."]}}